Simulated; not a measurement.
{"formula": "SrMn4O8", "space_group": "C2/m", "property": "dielectric response", "method": {"name": "r²SCAN+U (U = 1.7 eV on Mn) finite displacements for the vibrations and the Born charges, by forces and Berry phases, and HSE06 perturbation theory for the electronic permittivity, at 0 K, in its magnetic order", "program": "dft", "known_error": "In our tests of this method on magnetic insulators in which HSE06 gave a value, most of them with a U, the electronic permittivity was typically 5% from the measured one (12 crystals, whose mean errors reached 10%), and the static one typically 7% (15, many measured at room temperature, whose mean errors reached 21%)."}, "notes": ["Perturbation theory here doesn't take r²SCAN with spin, so the electronic permittivity is HSE06's, on the same structure.", "The indices and the reflectance, at normal incidence, hold well below the gap and above the vibrations, and the polarisability is by Clausius and Mossotti's relation. A single permittivity is a mean over directions, and the single index and the reflectance follow from the mean electronic permittivity. The principal indices are listed lowest first, and the birefringence is their spread.", "Tensors have x along a and y in the plane of a and b, and a Born tensor is that of the atom at its site's listed position, with a row for each direction of the field. An element's sites are numbered in the structure's order.", "The listed frequencies are harmonic, at Γ and transverse, with each degenerate set given once. Stability away from Γ wasn't calculated.", "The remaining notes are on the crystal's structure and ground state.", "In our tests on oxides, the gap in r²SCAN with a U missed measured ones by 0.5 eV on average, and was about as often too wide as too narrow.", "r²SCAN+U can choose the wrong magnetic order, or give one to a crystal that really has none."], "caution": "Some of these results are doubtful; see the notes after them.", "values": {"static_permittivity": 10.1, "electronic_permittivity": 4.21, "ionic_permittivity": 5.91, "refractive_index": 2.05, "principal_refractive_indices": [1.631, 2.141, 2.323], "birefringence": 0.691, "reflectance_below_the_gap": 0.119, "electronic_polarisability_Å3_per_formula_unit": 22.4, "static_permittivity_tensor": [[11.0, 0, 0.1], [0, 14.3, 0], [0.1, 0, 5.02]], "electronic_permittivity_tensor": [[4.58, 0, -0.07], [0, 5.39, 0], [-0.07, 0, 2.66]], "born_charges_e": [{"site": "Sr", "mean": 2.64, "tensor": [[1.72, 0, -0.19], [0, 2.03, 0], [0.19, 0, 4.17]]}, {"site": "Mn1", "mean": 3.13, "tensor": [[4.08, 0, -0.61], [0, 4.4, 0], [-0.15, 0, 0.92]]}, {"site": "Mn2", "mean": 3.65, "tensor": [[3.9, 0, 0.71], [0, 5.71, 0], [-0.06, 0, 1.35]]}, {"site": "O1", "mean": -2.06, "tensor": [[-2.8, 0, -0.04], [0, -2.3, 0], [0.1, 0, -1.07]]}, {"site": "O2", "mean": -1.88, "tensor": [[-2.82, 0, -0.11], [0, -2.16, 0], [-0.1, 0, -0.67]]}, {"site": "O3", "mean": -2.08, "tensor": [[-1.6, 0.04, 0.07], [0.01, -3.33, -0.16], [0.06, -0.24, -1.31]]}], "infrared_active_frequencies_cm-1": [88, 92, 160, 219, 225, 280, 326, 408, 415, 438, 458, 469, 518, 529, 587, 596, 601, 626], "permittivity_that_each_adds": [0.19, 0.12, 0.24, 0.56, 0.12, 0.49, 0.0, 0.34, 1.72, 0.47, 0.02, 0.46, 0.47, 0.48, 0.01, 0.09, 0.0, 0.13], "other_optical_frequencies_cm-1": [146, 250, 255, 274, 329, 359, 393, 419, 427, 442, 483, 484, 520, 554, 569, 585, 611, 625], "highest_polar_longitudinal_frequency_cm-1": 717}, "structure": {"cell": {"a": 10.613, "b": 5.684, "c": 7.637, "beta": 128.12}, "sites": [["Sr", "2a", 0, 0, 0], ["Mn", "4h", 0, 0.2515, 0.5], ["Mn", "4i", 0.2589, 0, 0.5158], ["O", "4i", 0.0269, 0, 0.3559], ["O", "4i", 0.4806, 0, 0.6529], ["O", "8j", 0.2309, 0.2414, 0.3192]], "relaxed_in": "r²SCAN+U (U = 1.7 eV on Mn)", "starting_structure": "a calculated one from the Alexandria database"}, "ground_state": {"method": "r²SCAN+U", "program": "dft", "energy_above_hull_meV_per_atom": 28, "magnetic_order": "ferromagnetic", "kind_of_order_is_decided_in_this_method": false}, "notes_on_the_results": {"notes": ["Of the 5.91 that the ions add to the mean permittivity, 1.72 comes from the vibration at 415 cm⁻¹ (kinetic energy 76% O and 24% Mn), 0.56 from that at 219 cm⁻¹ (58% Sr, 26% Mn and 17% O) and 0.49 from that at 280 cm⁻¹ (53% Mn and 47% O). The lowest vibration that adds 0.1 or more is at 88 cm⁻¹ (79% Sr and 15% Mn), and adds 0.19. The polar vibrations' mean frequency, weighted by what each adds and taken over inverse squares, is 256 cm⁻¹.", "The lowest optical vibration's kinetic energy is 79% Sr and 15% Mn, and the highest one's 73% O and 27% Mn.", "Where the gap without exact exchange is narrow or closed, as it is here, HSE06's electronic permittivity can be far off.", "The structure's symmetry forbids piezoelectricity.", "For comparison, the crystal was relaxed again and calculated wholly in PBEsol, with a U of 3.9 eV on Mn. Its volume there is 0.3% smaller. Its gap on the k-mesh is then 0.98 eV. That gives a mean electronic permittivity of 4.99 and a static one of 10.5, with the lowest vibration at 89 cm⁻¹. That relaxation, and any run in PBEsol with phonons or Berry phases, count in this record's times, but not in its values.", "The remaining notes are on the crystal's structure and ground state.", "The magnetic order is undecided, since the lowest states are too close to rank with confidence.", "The gap depends on the order: in r²SCAN+U and on the same k-points, another state, with opposed spins and no net moment, has a gap that is 0.09 eV wider."]}, "run_times": {"this_property": ["r²SCAN+U finite-difference Γ-point phonons with their ground state (13 atoms, 100 k-points, spin-polarised): 2.0 min on 16 vCPUs (AMD EPYC).", "r²SCAN+U single point with Berry-phase polarisation, 24 runs (13 atoms, 5×5×5 k-mesh, spin-polarised): 9 to 52 s each on 16 vCPUs, summing to 7.5 min.", "HSE06 single point (13 atoms, 3×3×3 k-mesh, spin-polarised): 71 s on 16 vCPUs (Intel Xeon).", "HSE06 DFPT permittivity and Born charges with their ground state (13 atoms, 3×3×3 k-mesh, further k-points of its own for the field's response, spin-polarised): 4.9 min on 16 vCPUs (Intel Xeon).", "PBEsol+U single point, 4 runs (13 atoms, spin-polarised): from 8 s (36 k-points, light settings) to 13 s (48 k-points) on 4 vCPUs (AMD EPYC), summing to 43 s.", "PBEsol+U single point (13 atoms, 245 k-points, spin-polarised): 11 s on 16 vCPUs (AMD EPYC).", "PBEsol+U search for the lowest filling of the orbitals, 2 runs (13 atoms, 16 k-points, spin-polarised, light settings): 5 to 7 s each on 4 vCPUs (AMD EPYC).", "PBEsol+U relaxation (13 atoms, 100 k-points, spin-polarised, 6 steps): 14 s on 16 vCPUs (AMD EPYC).", "PBEsol+U single point with band energies, 3 runs (13 atoms, 245 k-points, spin-polarised): from 15 s (bands at 34 k-points) to 28 s (bands at 221 k-points) on 16 vCPUs (AMD EPYC), summing to 63 s.", "PBEsol+U DFPT Γ-point phonons, permittivity and Born charges with their ground state (13 atoms, 135 k-points, further k-points of its own for the field's response, spin-polarised): 2.0 min on 16 vCPUs (Intel Xeon).", "Together these used 5.1 vCPU-hours."]}}